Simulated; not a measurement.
{"step": "CH2CH* → CH2C* + H*", "face": "Ir(111)", "about": "Part of a network of reactions for the thermal atomic layer deposition of Ir on itself. The slab was cut from the crystal at rev-vdW-DF2's lattice (a = 3.859 Å), and is 11.1 Å thick, with its lowest 67% of atoms held. In rev-vdW-DF2's tests of this slab with Cl, CO and an adatom, a finer k-mesh than the energies' moved an energy of adsorption by up to 0.02 eV (1.0%), a wider cell (where the site was the same) by 0.05 eV (2.3%), and more held layers by 0.06 eV (2.9%), where the percentages are of those energies' mean size.", "method": "Plane-wave PAW DFT in our DFT code. rev-vdW-DF2 made the structures and vibrations, from starts that learned potentials proposed, and r²SCAN+rVV10, optB88-vdW and RPBE are single points on those structures. optB88-vdW is close kin to rev-vdW-DF2, so their agreement shows little, and RPBE has no dispersion, so it binds large fragments too weakly. A star marks what is adsorbed. Each fragment is alone in its cell on a clean face, where a film that grows is crowded and rough. Energies are electronic, with no zero-point energy unless they say so. The slab is Ir96, with its lowest 64 atoms held, in a cell of 1.03 nm² by 27.5 Å, with a dipole correction. Its k-mesh is 2×2 shifted for structures and 3×3 shifted for energies, which are extrapolated from a Gaussian smearing of 0.2 eV. Each energy had a search for lower electronic states. rev-vdW-DF2's also tested for a magnet, and the other methods have spin only where it found one. Wavenumbers are with the slab held still, so by the reduced mass the stretch of a bond to one of its atoms is too low, by up to about half where that atom is much the lighter. Reactants and products are each at their lowest found, and apart, from runs that aren't among those timed here. Atoms count as bonded within 1.22 times the sum of their covalent radii plus 0.1 Å, and hollows of different stacking aren't told apart.", "search": "The learned potential PET-MAD began 18 scans and 40 guesses with the bonds half made, and refined the lowest, which it also tried at 24 other places. DFT tried 2 of the lowest paths, and a lower one may exist. Moves between sites and conformers are taken to be faster than the step. One calculator jumped between all these structures, which is the likely cause of any warning on its trajectory's energy.", "known_errors": ["Against 15 barriers of small molecules on Ru, Rh, Ir and NiAl, derived from measurements (three are those of functionals that match molecular beams, one of them RPBE), the mean absolute error was 0.41 eV (46% of the mean size) in rev-vdW-DF2, 0.50 (55%) in r²SCAN+rVV10, 0.35 (39%) in optB88-vdW and 0.16 (18%) in RPBE. On average rev-vdW-DF2 put the 7 from the gas 0.56 eV (77%) too low, the 5 splittings on the surface 0.29 eV (31%) too low and the 3 recombinations 0.28 eV (22%) too high. In rev-vdW-DF2, 29 differences between them of over 0.2 eV (0.87 on average) were 58% off, and 86% had the right sign. So rev-vdW-DF2 missed our pass mark (0.2 eV and 25%, with differences under 50% off and 85% right in sign). RPBE met it. Trends between faces are barely tested. No measured case had a halogen, a precursor or a large ligand, or was on Mo or a silicide.", "A random 162 steps were searched again on PET-MAD alone, about three times as hard and from another seed. In rev-vdW-DF2 its top was over 0.1 eV lower (about 14% of a typical barrier) in 24, and that much higher in 11. Only 10 of the lower ones were converged saddles that lead to the products, and those were at most 0.5 eV lower.", "As a test of the program alone, VASP made r²SCAN+rVV10 single points on the same structures for 1099 steps of smaller fragments without spin. Its barriers differed from our DFT code's by a mean 0.004 eV (0.6% of their mean size), and by at most 0.03."], "outcome": "The top is a saddle that was converged on DFT's forces, with a negative curvature along its mode. DFT relaxations from its two sides gave the structures before and after it. Those could stop at 0.05 eV/Å, so either may be a shelf and no true minimum.", "top_above_the_reactants_eV": {"rev-vdW-DF2": 0.17, "r²SCAN+rVV10": 0.04, "optB88-vdW": 0.26, "RPBE": 0.19, "range": "0.22 eV, 133% of their mean size (0.22 eV without RPBE)"}, "reaction_energy_eV": {"rev-vdW-DF2": -0.45, "r²SCAN+rVV10": -0.6, "optB88-vdW": -0.39, "RPBE": -0.42, "range": "0.21 eV, 45% of their mean size (0.21 eV without RPBE)", "signs": "agree"}, "rates": {"about": "By transition-state theory, at kT/h over the highest in free energy of the top and the two sides, with no tunnelling, diffusion or count of equivalent paths. Where two fragments meet, a constant is per site, and is to be multiplied by both coverages. The adsorbate's atoms vibrate harmonically on a rigid slab, with imaginary modes and those under 50 cm⁻¹ raised to that, which understates the entropy of what is loosely bound.", "°C": [200, 300, 400], "forward": {"rev-vdW-DF2_zero_point_change_to_the_top_eV": -0.1, "rev-vdW-DF2_prefactor_over_the_top_at_300_°C_per_s": "8.3e+12", "log10_rate_constant_per_s": {"rev-vdW-DF2": [12.1, 12.3, 12.5], "r²SCAN+rVV10": [13.0, 13.1, 13.1], "optB88-vdW": [11.2, 11.6, 11.8], "RPBE": [11.9, 12.1, 12.3], "range": [1.8, 1.5, 1.3], "range_without_RPBE": [1.8, 1.5, 1.3]}}, "backward": {"rev-vdW-DF2_zero_point_change_to_the_top_eV": -0.02, "rev-vdW-DF2_prefactor_over_the_top_at_300_°C_per_s": "4.9e+12", "log10_rate_constant_per_s": {"rev-vdW-DF2": [6.2, 7.3, 8.1], "r²SCAN+rVV10": [5.5, 6.8, 7.7], "optB88-vdW": [6.0, 7.1, 8.0], "RPBE": [6.3, 7.4, 8.2], "range": [0.8, 0.6, 0.5], "range_without_RPBE": [0.7, 0.5, 0.4]}}}, "in_rev-vdW-DF2": {"apart": {"CH2CH*": "C to 2 Ir; C to 1 Ir", "CH2C*": "C to 3 Ir; C to 1 Ir", "H*": "H to 1 Ir"}, "along_the_path": {"before": {"eV_against_the_top_on_the_structures_mesh": -0.03, "parting_C1–H2_Å": 1.19, "bonded": "C to 3 Ir; H to 1 Ir; C to 1 Ir"}, "top": {"eV_against_the_top_on_the_structures_mesh": 0.0, "parting_C1–H2_Å": 1.39, "bonded": "C to 3 Ir; H to 1 Ir; C to 1 Ir"}, "after": {"eV_against_the_top_on_the_structures_mesh": -0.47, "parting_C1–H2_Å": 2.38, "bonded": "C to 3 Ir; H to 1 Ir; C to 1 Ir"}}, "at_the_top": {"bonds_to_the_slab_Å": {"C1–Ir(s)": [2.0, 2.12, 2.14], "H2–Ir(s)": [1.7], "C3–Ir(s)": [2.18]}, "own_bonds_Å": {"C1–H2": 1.39, "C1–C3": 1.43, "C3–H4": 1.09, "C3–H5": 1.09}, "bader_charge_e": -0.26, "bader_charges_e": {"C1": -0.36, "H2": 0.03, "C3": -0.06, "H4": 0.06, "H5": 0.07}, "work_function_eV": {"clean": 5.75, "with_it": 5.23}, "d_band_centre_of_the_bonded_atoms_when_clean_eV": -2.13, "largest_move_of_a_slab_atom_Å": 0.16, "wavenumbers_cm-1": "497i 221 298 411 451 564 668 739 928 997 1210 1412 1849 3014 3100", "structure_Å": "C1 0.00 0.00 1.40; H2 0.06 -1.34 1.77; C3 -0.98 0.61 2.23; H4 -1.66 -0.02 2.81; H5 -0.76 1.59 2.67; Ir(s) 1.32 0.74 0.10; Ir(s) -0.06 -1.68 0.11; Ir(s) -1.53 0.79 0.13"}}, "run_times": ["a search for a fragment's poses with the learned potential PET-MAD (101 atoms): 114 s on 16 vCPUs (AMD EPYC).", "a search for a step's saddles with the learned potential PET-MAD (101 atoms): 585 s on 16 vCPUs (AMD EPYC).", "rev-vdW-DF2 search for a saddle and its ends in our DFT code, with the learned potential PET-MAD choosing the steps (101 atoms): 859 s on 16 vCPUs (AMD EPYC).", "rev-vdW-DF2 relaxation of a slab in our DFT code (96 atoms): 58 s on 16 vCPUs (AMD EPYC).", "rev-vdW-DF2 single point on a slab in our DFT code, with a search for lower electronic states, 3 runs (96 to 101 atoms): 30 to 457 s each on 16 vCPUs (AMD EPYC).", "r²SCAN+rVV10 single point on a slab in our DFT code, with a search for lower electronic states, 2 runs (96 to 101 atoms): 206 to 233 s each on 16 vCPUs (AMD EPYC).", "optB88-vdW single point on a slab in our DFT code, with a search for lower electronic states, 2 runs (96 to 101 atoms): 52 to 71 s each on 16 vCPUs (AMD EPYC).", "RPBE single point on a slab in our DFT code, with a search for lower electronic states, 2 runs (96 to 101 atoms): 39 to 52 s each on 16 vCPUs (AMD EPYC).", "rev-vdW-DF2 force constants of an adsorbate by finite differences in our DFT code (101 atoms): 620 s on 16 vCPUs (AMD EPYC)."]}